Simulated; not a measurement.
{"fragment": "ZnF", "formula": "ZnF", "face": "Rh(111)", "about": "Part of a network of reactions for the thermal atomic layer deposition of Rh on itself. The slab was cut from the crystal at rev-vdW-DF2's lattice (a = 3.811 Å), and is 6.6 Å thick, with its lowest 50% of atoms held. In rev-vdW-DF2's tests of this slab with Cl, CO and an adatom, a finer k-mesh than the energies' moved an energy of adsorption by up to 0.01 eV (0.6%), a wider cell (where the site was the same) by 0.04 eV (2.1%), and more held layers by 0.06 eV (3.0%), where the percentages are of those energies' mean size. The clean slab has no moment in rev-vdW-DF2, but r²SCAN+rVV10 has a magnetic state that is 3 meV an atom lower, which isn't used.", "method": "Plane-wave PAW DFT. rev-vdW-DF2 made the structures and vibrations, from starts that learned potentials proposed, and r²SCAN+rVV10, optB88-vdW and RPBE are single points on those structures. optB88-vdW is close kin to rev-vdW-DF2, so their agreement shows little, and RPBE has no dispersion, so it binds large fragments too weakly. A star marks what is adsorbed. Each fragment is alone in its cell on a clean face, where a film that grows is crowded and rough. Energies are electronic, with no zero-point energy unless they say so. The slab is Rh64, with its lowest 32 atoms held, in a cell of 1.01 nm² by 22.5 Å, with a dipole correction. Its k-mesh is 2×2 shifted for structures and 3×3 shifted for energies, which are extrapolated from a Gaussian smearing of 0.2 eV. Each energy had a search for lower electronic states. rev-vdW-DF2's also tested for a magnet, and the other methods have spin only where it found one. Free molecules and solids were relaxed in rev-vdW-DF2 too, in cells and meshes of their own, and each method has one cutoff for them and the slab. Atoms count as bonded within 1.22 times the sum of their covalent radii plus 0.1 Å, and hollows of different stacking aren't told apart. Wavenumbers are with the slab held still, so by the reduced mass the stretch of a bond to one of its atoms is too low, by up to about half where that atom is much the lighter.", "search": "The learned potential PET-MAD relaxed 40 starts, which were made by docking it at random sites. It then tried 16 changes to the lowest. Another learned potential relaxed 48 more starts. DFT relaxed 3 of the proposed structures.", "known_errors": ["Against 9 binding energies of H, O and small molecules on Ru, Rh and Ir, derived from measurements, the mean absolute error was 0.33 eV (29% of the mean size) in rev-vdW-DF2, 0.49 (43%) in r²SCAN+rVV10, 0.33 (29%) in optB88-vdW and 0.29 (25%) in RPBE. In rev-vdW-DF2, all of them were too strong. RPBE's error is mostly that of NH₃ and two alkanes, which it binds too weakly or not at all. In rev-vdW-DF2, 7 differences between them of over 0.2 eV (0.61 on average) were 25% off, and 100% had the right sign. So rev-vdW-DF2 missed our pass mark (0.2 eV and 25%, with differences under 50% off and 85% right in sign). Trends between faces are barely tested. No measured case had a halogen, a precursor or a large ligand, or was on Mo or a compound.", "In all 26 whole reactions that were checked against tabulated enthalpies (of metal halides, carbonyls and RuO₄), all four methods put the way from the gaseous precursor to the film too far uphill, by a mean 1.6 to 1.9 eV a molecule (47% to 57% of the mean size). Their spread doesn't show this error, and how it's shared among the steps is unknown.", "A random 75 early fragments were searched again, about three times as hard and from another seed. In rev-vdW-DF2 that found a state over 0.1 eV lower (3% of a mean formation energy) in 6 of them, by at most 0.8 eV. The larger ones among them had had about 50 to 65 starts on PET-MAD, where later ones have 112."], "first_starts_that_became_something_else_on_PET-MAD": {"Zn* + F*": 1}, "formation_energy_eV": {"reaction": "Zn(solid) + HF(g) → ZnF* + 0.5 H2(g)", "rev-vdW-DF2": -1.05, "r²SCAN+rVV10": -1.08, "optB88-vdW": -1.12, "RPBE": -0.95, "range": "0.17 eV, 16% of their mean size (0.07 eV without RPBE)", "signs": "agree"}, "in_rev-vdW-DF2": {"bonded": "Zn to 3 Rh", "bonds_to_the_slab_Å": {"Zn1–Rh(s)": [2.6, 2.6, 2.6]}, "own_bonds_Å": {"Zn1–F2": 1.77}, "bader_charge_e": 0.09, "bader_charges_e": {"Zn1": 0.76, "F2": -0.67}, "work_function_eV": {"clean": 5.43, "with_it": 6.42}, "d_band_centre_of_the_bonded_atoms_when_clean_eV": -1.77, "largest_move_of_a_slab_atom_Å": 0.03, "wavenumbers_cm-1": "50 51 68 68 152 622", "structure_Å": "Zn1 0.00 0.00 2.07; F2 0.01 0.00 3.84; Rh(s) 0.00 -1.58 0.01; Rh(s) -1.37 0.79 0.01; Rh(s) 1.37 0.79 0.01"}, "run_times": ["a search for a fragment's poses with the learned potential PET-MAD (66 atoms): 172 s on 16 vCPUs (Intel Xeon).", "relaxations with a learned potential, and not DFT (66 atoms): 5 s on one shared H100.", "rev-vdW-DF2 relaxation of a slab, 4 runs (64 to 66 atoms): 27 to 220 s each on 16 vCPUs (AMD EPYC, Intel Xeon).", "rev-vdW-DF2 single point on a slab, with a search for lower electronic states, 3 runs (64 to 66 atoms): 21 to 254 s each on 16 vCPUs (AMD EPYC).", "r²SCAN+rVV10 single point on a slab, with a search for lower electronic states, 2 runs (64 to 66 atoms): 103 to 251 s each on 16 vCPUs (AMD EPYC, Intel Xeon).", "optB88-vdW single point on a slab, with a search for lower electronic states, 2 runs (64 to 66 atoms): 37 to 43 s each on 16 vCPUs (AMD EPYC).", "RPBE single point on a slab, with a search for lower electronic states, 2 runs (64 to 66 atoms): 26 to 71 s each on 16 vCPUs (AMD EPYC, Intel Xeon).", "rev-vdW-DF2 force constants of an adsorbate by finite differences in the DFT code (66 atoms): 213 s on 16 vCPUs (Intel Xeon)."]}